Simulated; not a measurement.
{"material": "amorphous SiO₂/largely crystalline HfO₂ with an oxide layer of 75% Zr and 25% Sc", "family": "dipole layers between amorphous silica and largely crystalline hafnia", "design": {"dopant": "Zr", "codopant": "Sc", "share": 25}, "added_cations_1e14_per_cm2": {"Sc": 1.81, "Zr": 5.44}, "method": "Learned potentials made this structure. NEP89 quenched the two films, and PET-MAD relaxed them, and then, with every mass set to 25 u, melted the middle of the stack at 5000 K, held it at 3200 K for 4.5 ps, cooled it to 1400 K in 9 ps and then to 100 K, and relaxed it. r²SCAN at 500 eV (PAW, Γ point, dipole correction) then relaxed it for up to 12 steps, towards 0.12 eV/Å. Atoms tagged 0 stayed where the potentials put them, and those tagged 2 moved as one body. The undoped stacks' and crystalline oxides' values were calculated beforehand in the DFT code, with the same PAW files. A threshold shift is the vacuum step of a blank, which is the same stack with a layer of HfO₂, less this stack's.", "check_against_measurements": "This method missed its check: for six elements, differences between mean shifts were 0.32 V off, where 0.25 was allowed and predicting no change gives 0.44. That supports a large change's direction, and not its size. The other quantities are unchecked. Measured with Sc alone, in other stacks: −0.05 V for a whole film of its oxide, with fixed charge taken out (Adachi et al., ECS Transactions 11(4), 157, 2007). No measured shift was compared for Zr.", "limits": "There is no silicon channel, gate metal or fixed charge, and the layer was put at the interface by hand. The potentials have no explicit long-range electrostatics. PET-MAD's energies favour large dipoles more than r²SCAN's do, so it probably exaggerates differences between layers. The slab's free faces can set its gap. The melt's height is fixed by an assumed volume for each oxide, which the added thickness mostly repeats.", "note": "This is one small glass. Its step scatters from glass to glass by 0.6 to 1.2 V, depending on the layer, so only the mean of many is a prediction. A state's shares are as the DFT code divides it among the atoms, and another division would give other shares.", "zero_of_the_shifts": "The blank only adds HfO₂ to HfO₂, which should shift nothing, yet its vacuum step lies 0.26 ± 0.05 V from that of the stack with no layer, for an unknown cause. So the zero of these shifts is unsure by about that much, and those from the blank were mostly more negative than the measured ones. This layer's mean shift is negative from the blank and positive from the stack with no layer, so the calculation doesn't show which way it moves a threshold.", "threshold_shift_of_all_cells_V": {"mean": -0.095, "standard_error": 0.066, "cells": 127, "mean_from_the_stack_with_no_layer": 0.167}, "r2SCAN": {"vacuum_step_hafnia_less_silica_eV": -1.548, "slab_gap_eV": 4.318, "highest_filled_state_shares": {"Si": 0.02, "O": 0.95, "Hf": 0.01, "Zr": 0.02, "Sc": 0.0}, "lowest_empty_state_shares": {"Si": 0.0, "O": 0.39, "Hf": 0.57, "Zr": 0.03, "Sc": 0.0}, "threshold_shift_V": 0.074, "largest_force_left_eV_per_angstrom": 0.071, "dopants": {"Sc": {"effective_coordination_number": 4.73, "oxygen_bond_angstrom": 2.065, "share_of_its_oxygens_on_Si": 0.3, "share_of_its_oxygens_on_Hf": 0.8}, "Zr": {"effective_coordination_number": 5.14, "oxygen_bond_angstrom": 2.078, "share_of_its_oxygens_on_Si": 0.2, "share_of_its_oxygens_on_Hf": 0.64}}, "Si_O_Si_bridges": 43, "oxygens_on_one_Si": 10, "O_O_bonds": 0}, "structure_from_the_learned_potentials": {"cell_angstrom": [10.5, 10.5, 29.0], "elements": "Si Si O O O O O Si O O Si O O O Si O O O Si O O Si Si O O O O Si O O O O Si O Si O Si O Si O O O O O Si O Si Si Si O O Si Si O O O O O O Si O O O O O Si O Si Si O Si O O O O Hf O Hf Hf Hf O O O O O O Hf Hf Hf O O O Hf Hf Hf O O O O O Hf O O O O Hf Hf O O Hf O Hf O O O Hf Hf O O O Hf Hf O O Hf O Hf Hf O Hf O Hf O O O O O O O O O O O O O Zr O Sc O O O O O O O Zr O Zr Zr Zr O Sc Zr O O O O", "tags": "00011101010000001100100100011011000111101101111110000000010110110001011022212212211211211212211211212222111122221212121212111122212211111111222211111111111111111111111", "positions_angstrom": [[7.484, 8.54, 6.264], [7.099, 0.85, 6.253], [1.597, 6.34, 5.922], [2.86, 9.792, 15.36], [5.297, 4.888, 12.059], [8.295, 9.617, 11.678], [4.735, 9.194, 8.931], [1.745, 8.879, 11.728], [6.748, 2.186, 5.387], [10.368, 0.803, 11.17], [2.865, 2.581, 6.389], [6.34, 3.605, 7.497], [8.898, 7.745, 6.311], [1.711, 3.65, 5.953], [1.023, 4.974, 6.564], [5.766, 0.5, 7.153], [4.4, 6.642, 13.898], [9.858, 3.234, 11.44], [5.43, 6.338, 6.028], [4.28, 2.982, 5.749], [6.087, 2.569, 10.991], [6.027, 9.98, 8.403], [9.657, 0.68, 8.083], [2.453, 5.062, 13.108], [5.428, 6.012, 7.643], [2.886, 7.628, 7.879], [1.308, 4.886, 8.166], [3.543, 5.357, 14.308], [1.613, 5.998, 10.49], [9.919, 5.189, 6.372], [6.475, 0.342, 9.7], [0.047, 5.67, 12.538], [6.574, 5.019, 8.28], [10.076, 2.051, 8.878], [5.82, 3.424, 5.956], [1.685, 2.605, 10.302], [5.46, 1.102, 10.742], [1.207, 1.347, 14.65], [1.584, 6.012, 12.149], [6.456, 7.503, 5.598], [3.973, 1.276, 10.093], [9.65, 5.327, 10.128], [7.07, 8.876, 7.813], [2.008, 7.518, 12.538], [5.434, 4.026, 10.759], [6.501, 4.847, 9.846], [9.474, 4.795, 11.678], [1.655, 10.319, 14.432], [9.573, 9.941, 10.778], [3.097, 2.569, 7.989], [2.08, 8.963, 5.793], [1.762, 10.338, 6.623], [2.645, 7.499, 6.274], [8.332, 1.097, 7.273], [2.472, 10.2, 8.067], [7.482, 9.965, 5.453], [10.321, 6.966, 8.323], [2.527, 8.914, 10.318], [4.007, 6.961, 5.585], [0.503, 5.803, 9.302], [1.958, 10.044, 12.84], [2.395, 1.121, 5.869], [9.42, 9.979, 9.17], [3.993, 3.88, 10.03], [0.201, 0.15, 6.953], [9.241, 6.435, 7.201], [7.943, 5.784, 7.893], [0.121, 2.219, 10.432], [3.154, 8.936, 8.801], [0.107, 8.824, 11.449], [3.14, 2.578, 9.588], [5.884, 4.93, 5.3], [5.88, 4.103, 21.683], [5.882, 7.603, 21.677], [8.408, 0.609, 21.877], [1.003, 7.531, 19.424], [8.405, 7.608, 21.874], [4.623, 0.603, 23.26], [5.883, 0.746, 19.464], [9.873, 4.105, 23.272], [3.153, 7.6, 21.868], [9.371, 0.216, 18.767], [2.003, 5.682, 19.984], [0.633, 0.616, 21.679], [9.439, 1.482, 16.516], [10.318, 8.257, 18.016], [4.625, 4.101, 23.266], [6.514, 9.539, 12.986], [9.993, 9.856, 16.974], [5.913, 2.355, 23.64], [3.095, 2.309, 16.272], [0.629, 4.103, 21.689], [9.874, 7.606, 23.261], [5.013, 2.943, 15.823], [0.601, 4.09, 19.555], [3.474, 2.349, 23.695], [1.576, 9.414, 20.035], [9.86, 3.822, 17.849], [0.665, 9.358, 23.623], [6.672, 5.886, 14.995], [2.042, 9.354, 22.156], [0.631, 7.602, 21.679], [3.157, 0.606, 21.87], [3.475, 9.351, 23.681], [7.531, 7.329, 17.996], [0.57, 0.694, 19.656], [5.804, 4.11, 19.486], [5.806, 8.983, 14.876], [8.724, 5.861, 23.694], [9.877, 0.607, 23.264], [5.884, 0.613, 21.681], [2.038, 2.353, 22.169], [6.944, 1.121, 17.775], [5.913, 9.354, 23.628], [4.625, 2.406, 19.754], [7.29, 5.856, 22.166], [3.168, 2.164, 18.3], [8.405, 4.106, 21.886], [5.46, 0.995, 15.52], [3.475, 5.856, 23.692], [6.048, 7.531, 19.302], [7.292, 9.358, 22.164], [1.919, 2.324, 20.01], [4.743, 5.91, 19.086], [8.573, 2.246, 18.412], [7.154, 2.324, 20.044], [4.622, 7.6, 23.256], [2.037, 5.85, 22.168], [8.726, 9.356, 23.692], [3.136, 5.607, 17.82], [0.664, 5.858, 23.64], [7.289, 2.357, 22.171], [6.589, 9.382, 19.941], [4.638, 3.782, 17.677], [9.891, 2.427, 19.942], [8.028, 0.171, 13.926], [7.329, 4.006, 18.155], [7.941, 7.883, 13.909], [8.813, 6.027, 16.22], [4.429, 3.985, 14.354], [8.726, 2.356, 23.7], [5.913, 5.854, 23.632], [0.665, 2.353, 23.643], [3.154, 4.102, 21.883], [5.348, 0.349, 12.144], [0.788, 2.602, 16.121], [10.061, 5.899, 19.504], [7.55, 0.988, 15.661], [8.254, 9.422, 16.252], [1.916, 3.933, 17.951], [1.307, 1.045, 17.771], [2.389, 7.372, 18.033], [0.311, 9.482, 14.966], [7.122, 5.832, 20.008], [5.36, 8.252, 17.372], [8.386, 4.588, 14.821], [6.01, 7.966, 11.958], [4.55, 9.835, 16.314], [7.104, 7.669, 15.953], [8.599, 5.613, 18.187], [7.171, 3.064, 15.386], [9.312, 9.186, 13.563], [6.162, 6.352, 13.015], [2.992, 5.541, 15.836], [10.204, 3.798, 15.019], [8.168, 4.95, 12.679], [4.282, 0.382, 18.161]]}, "structure_after_r2SCAN": {"cell_angstrom": [10.5, 10.5, 29.0], "elements": "Si Si O O O O O Si O O Si O O O Si O O O Si O O Si Si O O O O Si O O O O Si O Si O Si O Si O O O O O Si O Si Si Si O O Si Si O O O O O O Si O O O O O Si O Si Si O Si O O O O Hf O Hf Hf Hf O O O O O O Hf Hf Hf O O O Hf Hf Hf O O O O O Hf O O O O Hf Hf O O Hf O Hf O O O Hf Hf O O O Hf Hf O O Hf O Hf Hf O Hf O Hf O O O O O O O O O O O O O Zr O Sc O O O O O O O Zr O Zr Zr Zr O Sc Zr O O O O", "tags": "00011101010000001100100100011011000111101101111110000000010110110001011022212212211211211212211211212222111122221212121212111122212211111111222211111111111111111111111", "positions_angstrom": [[7.484, 8.54, 6.264], [7.099, 0.85, 6.253], [1.597, 6.34, 5.922], [3.277, 9.687, 15.171], [5.369, 4.986, 11.99], [8.411, 9.476, 11.589], [4.735, 9.194, 8.931], [1.88, 8.785, 11.717], [6.748, 2.186, 5.387], [10.459, 0.756, 11.141], [2.865, 2.581, 6.389], [6.34, 3.605, 7.497], [8.898, 7.745, 6.311], [1.711, 3.65, 5.953], [1.023, 4.974, 6.564], [5.766, 0.5, 7.153], [4.584, 6.504, 13.971], [9.901, 3.178, 11.403], [5.43, 6.338, 6.028], [4.28, 2.982, 5.749], [6.09, 2.564, 11.074], [6.027, 9.98, 8.403], [9.657, 0.68, 8.083], [2.627, 4.959, 13.0], [5.428, 6.012, 7.643], [2.886, 7.628, 7.879], [1.308, 4.886, 8.166], [3.754, 5.152, 14.191], [1.649, 5.985, 10.473], [9.919, 5.189, 6.372], [6.501, 0.355, 9.686], [0.158, 5.527, 12.534], [6.574, 5.019, 8.28], [10.076, 2.051, 8.878], [5.82, 3.424, 5.956], [1.731, 2.59, 10.289], [5.499, 1.092, 10.759], [1.665, 1.292, 14.498], [1.685, 5.921, 12.127], [6.456, 7.503, 5.598], [4.014, 1.264, 10.107], [9.695, 5.316, 10.105], [7.07, 8.876, 7.813], [2.066, 7.43, 12.563], [5.477, 4.025, 10.765], [6.566, 4.781, 9.83], [9.554, 4.74, 11.618], [2.066, 10.256, 14.275], [9.69, 9.884, 10.749], [3.097, 2.569, 7.989], [2.08, 8.963, 5.793], [1.762, 10.338, 6.623], [2.645, 7.499, 6.274], [8.332, 1.097, 7.273], [2.472, 10.2, 8.067], [7.482, 9.965, 5.453], [10.321, 6.966, 8.323], [2.571, 8.791, 10.286], [4.007, 6.961, 5.585], [0.534, 5.812, 9.286], [2.309, 9.993, 12.682], [2.395, 1.121, 5.869], [9.494, 9.951, 9.15], [4.041, 3.868, 10.026], [0.201, 0.15, 6.953], [9.241, 6.435, 7.201], [7.943, 5.784, 7.893], [0.179, 2.177, 10.405], [3.154, 8.936, 8.801], [0.239, 8.806, 11.479], [3.19, 2.566, 9.584], [5.884, 4.93, 5.3], [6.534, 3.897, 21.452], [6.536, 7.397, 21.445], [9.061, 0.403, 21.646], [1.643, 7.37, 19.159], [9.058, 7.402, 21.643], [5.277, 0.397, 23.029], [6.462, 0.535, 19.252], [10.527, 3.899, 23.041], [3.807, 7.394, 21.636], [9.913, 0.03, 18.587], [2.648, 5.469, 19.709], [1.287, 0.41, 21.447], [9.934, 1.328, 16.34], [10.957, 8.126, 17.786], [5.279, 3.895, 23.034], [6.728, 9.483, 12.859], [10.497, 9.716, 16.768], [6.567, 2.149, 23.409], [3.607, 2.077, 16.09], [1.283, 3.897, 21.458], [10.527, 7.4, 23.03], [5.427, 2.784, 15.55], [1.184, 3.888, 19.352], [4.128, 2.143, 23.463], [2.219, 9.222, 19.807], [10.439, 3.642, 17.657], [1.319, 9.152, 23.392], [6.972, 5.718, 15.001], [2.696, 9.148, 21.924], [1.285, 7.396, 21.447], [3.811, 0.4, 21.638], [4.128, 9.145, 23.45], [8.146, 7.199, 17.846], [1.148, 0.476, 19.431], [6.413, 3.914, 19.248], [6.176, 8.758, 14.746], [9.378, 5.655, 23.462], [10.531, 0.401, 23.032], [6.538, 0.407, 21.45], [2.692, 2.147, 21.937], [7.5, 0.922, 17.589], [6.567, 9.148, 23.396], [5.231, 2.228, 19.509], [7.943, 5.65, 21.934], [3.736, 1.941, 18.094], [9.059, 3.9, 21.655], [5.91, 0.792, 15.386], [4.129, 5.65, 23.46], [6.646, 7.35, 19.112], [7.946, 9.152, 21.933], [2.521, 2.088, 19.804], [5.363, 5.699, 18.879], [9.152, 2.056, 18.228], [7.753, 2.124, 19.827], [5.276, 7.394, 23.024], [2.691, 5.644, 21.937], [9.38, 9.15, 23.461], [3.694, 5.367, 17.682], [1.318, 5.652, 23.408], [7.943, 2.151, 21.939], [7.208, 9.191, 19.736], [5.19, 3.611, 17.426], [10.493, 2.227, 19.739], [8.297, 0.064, 13.773], [7.923, 3.821, 17.913], [8.244, 7.669, 13.765], [9.267, 5.89, 16.019], [4.692, 3.805, 14.12], [9.38, 2.15, 23.468], [6.567, 5.648, 23.401], [1.319, 2.147, 23.411], [3.808, 3.896, 21.652], [5.463, 0.275, 12.132], [1.252, 2.541, 15.966], [10.704, 5.731, 19.248], [7.996, 0.885, 15.515], [8.797, 9.235, 15.965], [2.475, 3.681, 17.788], [1.813, 0.857, 17.553], [3.049, 7.193, 17.802], [0.723, 9.421, 14.772], [7.759, 5.618, 19.78], [5.915, 8.082, 17.244], [8.737, 4.471, 14.654], [6.172, 7.884, 11.93], [4.966, 9.632, 16.153], [7.559, 7.503, 15.836], [9.178, 5.451, 17.992], [7.564, 2.904, 15.18], [9.554, 9.053, 13.542], [6.343, 6.306, 13.041], [3.195, 5.151, 15.723], [10.525, 3.629, 14.882], [8.252, 4.886, 12.592], [4.815, 0.146, 18.022]]}, "run_times": ["melt and quench of 2 cells with the learned potential PET-MAD, 64 runs (167 atoms): 2,352 to 5,204 s each on 4 vCPUs (AMD EPYC, Intel Xeon).", "r²SCAN relaxation, 128 runs (167 atoms): 99 to 1,208 s each on 16 vCPUs (AMD EPYC, Intel Xeon).", "HSE06 single point, 4 runs (167 atoms): 460 to 646 s each on 16 vCPUs (AMD EPYC)."]}